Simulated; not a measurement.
{"formula": "Er4Si2O7S3", "space_group": "I4_1/amd", "property": "orbital make-up of the electronic states", "method": {"name": "r²SCAN, with Löwdin's projections of the states", "program": "our DFT code", "known_error": "In our tests on 61 crystals, our DFT code and VASP agreed within 0.05 eV on a centre and 1 point on a share nine times in ten, but another choice of orbitals often changes a share by 10 to 60% of itself, and typically moves a centre by 0.1 eV, or by 0.3 for an early metal's d and 0.7 for a metal's p."}, "notes": ["Our DFT code projects the states on free atoms' orbitals, made orthogonal by Löwdin's method, and our own script averages over energy, so counts and shares are approximate.", "A shell's centre is the mean energy of the middle 80% of its filled states, over all its element's atoms, and its marks are the means around their 10% and 90% points. Its count includes its share of the bonds, so a formally empty shell has one too.", "What a shell has below the lowest energy that is counted, as in the 2s bands of N, O and F, is left out, so its count can be short.", "Energies are from the valence-band top, and states are counted down to −12 eV. A shell may have gaps between its marks, so its centre is a mean and needn't be a level. Weight in a distant band can pull a mark far out, and the centre too.", "The shares of the highest filled and the lowest empty state are means over any states that are degenerate with them. Those within 0.3 eV can differ, since a flatter band nearby can outweigh that state.", "The rest of the states lies in shells that aren't named, such as most elements' outer s, or in no orbital, as between the atoms. Most metals' empty p shells aren't projected on, so their neighbours' counts and shares take in part of that weight.", "The d shell of Er is wide enough to take in part of the neighbours' states, so its weight in the filled states can be too high.", "The remaining notes are on the crystal's structure and ground state.", "Er is calculated as trivalent, with its 4f electrons held in the core, so their moment and levels are left out. Its PAW file is pslibrary's, regenerated with an added f projector that was set by agreement with VASP.", "The gap in r²SCAN is usually too narrow, but the 4f levels that are left out, above all Pr's and Tb's, can really lie inside a wide gap, and make the real one narrower still."], "structure": {"origin_choice": 2, "cell": {"a": 11.568, "c": 13.473}, "sites": [["Er", "16g", 0.1723, 0.4223, 0.875], ["Er", "16h", 0, 0.0136, 0.3404], ["Si", "16h", 0, 0.1245, 0.0957], ["O", "8e", 0, 0.25, 0.1491], ["O", "16h", 0, 0.016, 0.1736], ["O", "32i", 0.1239, 0.1087, 0.041], ["S", "4a", 0, 0.75, 0.125], ["S", "4b", 0, 0.25, 0.375], ["S", "16f", 0.3542, 0, 0]], "relaxed_in": "r²SCAN", "starting_structure": "a measured one from the Crystallography Open Database"}, "values": {"filled_shells": {"Er 5d": {"electrons_per_atom": 1.4, "centre_eV": -4.09, "lower_mark_eV": -9.5, "upper_mark_eV": -1.2}, "Si 3p": {"electrons_per_atom": 0.9, "centre_eV": -6.49, "lower_mark_eV": -8.4, "upper_mark_eV": -4.5}, "O 2p": {"electrons_per_atom": 5.0, "centre_eV": -4.86, "lower_mark_eV": -7.4, "upper_mark_eV": -2.9}, "S 3p": {"electrons_per_atom": 4.8, "centre_eV": -1.74, "lower_mark_eV": -3.6, "upper_mark_eV": -0.5}}, "shares_within_0.3_eV_of_the_valence_band_top_percent": {"S 3p": 80, "O 2p": 13, "Er 5d": 5, "Si 3p": 1, "the rest": 2}, "shares_within_0.3_eV_of_the_conduction_band_bottom_percent": {"Er 5d": 79, "O 2p": 3, "S 3p": 2, "Si 3p": 1, "the rest": 15}, "shares_of_the_highest_filled_state_percent": {"S 3p": 91, "O 2p": 5, "Er 5d": 3, "the rest": 1}, "shares_of_the_lowest_empty_state_percent": {"Er 5d": 81, "O 2p": 4, "the rest": 15}}, "ground_state": {"method": "r²SCAN", "program": "our DFT code", "energy_above_hull_meV_per_atom": 4, "magnetic_order_without_4f_moments": "none"}, "run_times": {"this_property": ["Our DFT code, r²SCAN single point with density of states (64 atoms, 3×3×3 k-mesh, 7×7×7 k-mesh for the density of states): 3.2 min on 16 vCPUs (AMD EPYC)."]}}